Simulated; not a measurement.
{"formula": "KV2O4(IO3)3", "space_group": "Ima2", "property": "the gap and the moments in a hybrid functional", "method": {"name": "a hybrid functional, starting from the crystal as relaxed in r²SCAN", "program": "dft", "settings": {"hybrid": "B3LYP"}, "run_in": "B3LYP", "as_run": ["The DFT code calculated the crystal as relaxed in r²SCAN, with no atom moved, in B3LYP, which has 20% exact exchange at every range, with parameters fitted to molecules."], "in_general": "Bands and any moments are made self-consistent in the hybrid from the ground state's magnetic order, with atoms held and without spin–orbit coupling. The less a crystal screens, the more exact exchange it needs. In our tests against 125 nonmagnetic solids' measured gaps, HSE06 was mostly nearer where PBE0 gave under 5 eV, which averaged 0.5 too wide. PBE0 was nearer above. Beyond 6.5 eV both fell short. The DFT code gives the levels and the moments, and our own scripts find the band edges among them."}, "notes": ["The DFT code calculated the crystal as relaxed in r²SCAN, with no atom moved, in B3LYP, which has 20% exact exchange at every range, with parameters fitted to molecules."], "structure": {"cell": {"a": 13.806, "b": 10.267, "c": 8.093}, "sites": [["K", "4b", 0.25, 0.1064, 0.0047], ["V", "8c", 0.129, 0.017, 0.4594], ["I", "4b", 0.25, 0.7199, 0.2141], ["I", "8c", 0.0113, 0.2457, 0.2268], ["O", "4a", 0, 0, 0.5043], ["O", "4b", 0.25, 0.5191, 0.8795], ["O", "4b", 0.25, 0.6525, 0.4179], ["O", "8c", 0.0408, 0.1581, 0.9037], ["O", "8c", 0.1005, 0.11, 0.2551], ["O", "8c", 0.0973, 0.6597, 0.7982], ["O", "8c", 0.1496, 0.6175, 0.1309], ["O", "8c", 0.1531, 0.141, 0.5743]], "relaxed_in": "r²SCAN", "starting_structure": "a measured one from the Crystallography Open Database"}, "values": {"band_gap_by_B3LYP_in_eV": 3.15}, "notes_on_the_results": {"notes": ["Band gap (B3LYP): 3.15 eV, indirect, from a point near k = (0.83, 0, 0) to the zone-boundary point k = (1, 0, 0). At their nearest, the two edges' k-points lie 0.08 Å⁻¹ apart. The least direct gap is 3.16 eV, at the zone-boundary point k = (1, 0, 0). r²SCAN's own gap is 1.85 eV, and direct. Here k is in the reciprocal axes of the conventional cell."]}, "run_times": {"this_calculation": ["B3LYP single point with band energies (38 atoms, 3×3×3 k-mesh, bands at 6 k-points): 89 s on 32 vCPUs (AMD EPYC)."]}}